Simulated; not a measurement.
{"formula": "BaTa2O6", "space_group": "Pbam", "property": "surface energy and band edges", "of": {"face": "(1 0 0)", "termination": "O, with O at 0.47 Å and O at 0.67 Å beneath it as cut"}, "method": {"name": "r²SCAN on a slab, with HSE06 for the band edges that are marked so", "program": "dft", "known_error": "In our tests on ten faces, ionisation energies were on average 0.4 eV off in HSE06 and 0.8 in r²SCAN, and up to 1.1 and 1.7 too low (MgO), and seven faces' affinities 0.3 and 0.4 eV off on average, and up to 0.9 and 1.2; the surface energy is untested."}, "notes": ["The band edges are the crystal's own, and leave out the face's states in the gap.", "The cut breaks 14.7 Ba–O (2.72 to 2.99 Å) and 4.9 Ta–O (2.07 Å) bonds per nm², for the two new faces together.", "The slab is bare and stoichiometric. A learned potential (PET-OMat) chose its cut and starting positions, from which r²SCAN relaxed it, with its middle held. A reconstruction may have been missed.", "The values leave out spin–orbit coupling.", "The remaining notes are on the crystal's structure and ground state.", "In a wide-gap oxide of Ti, V, Nb, Ta, Mo or W, the gap in r²SCAN is typically 0 to 15% below the measured edge of absorption, by our tests."], "structure": {"cell": {"a": 6.097, "b": 10.448, "c": 3.916}, "sites": [["Ba", "2a", 0, 0, 0], ["Ta", "4h", 0.0514, 0.3502, 0.5], ["O", "4g", 0.0862, 0.3473, 0], ["O", "4h", 0.1185, 0.8027, 0.5], ["O", "4h", 0.1959, 0.5359, 0.5]], "relaxed_in": "r²SCAN", "starting_structure": "a guess, made by putting other elements into another crystal's structure, and relaxing or resizing it with learned potentials", "slab": {"atoms": 54, "thickness_A": 18.3, "surface_cell": {"a": 3.92, "b": 10.45, "gamma": 90.0}}}, "values": {"surface_energy_J_per_m2": 0.88, "ionisation_energy_eV": 6.4, "electron_affinity_eV": 2.92, "ionisation_energy_hse06_eV": 7.12, "electron_affinity_hse06_eV": 2.66, "gap_at_face_eV": 3.16, "filled_surface_states_above_valence_top_eV": 0.31, "tensile_surface_stress_averaged_over_directions_N_per_m": 2.3, "outer_atoms_move_out_from_slab_middle_A": {"O": -0.08}}, "ground_state": {"method": "r²SCAN", "program": "dft", "energy_above_hull_meV_per_atom": 0, "magnetic_order": "none"}, "run_times": {"this_property": ["The learned potential PET-OMat, first guess at the structure, which DFT may not use (18 atoms): 11 s on 4 vCPUs (Intel Xeon).", "The learned potential PET-OMat, screening and relaxations of candidate slabs, 3 runs (at most 128 atoms): from 73 s (1 face) to 9.8 min (13 faces) on 16 vCPUs (Intel Xeon), summing to 13 min.", "r²SCAN relaxation in a fixed cell, 6 runs (cell with vacuum): from 19 s (36 atoms, 9 k-points, 6 steps) to 81 s (108 atoms, 6 k-points, 7 steps) on 16 vCPUs (AMD EPYC), summing to 4.0 min.", "r²SCAN single point, 8 runs: from 13 s (18 atoms, 48 k-points) to 42 s (36 atoms, 12 k-points, cell with vacuum) on 4 vCPUs (AMD EPYC), summing to 3.2 min.", "r²SCAN single point, 4 runs (cell with vacuum): from 14 s (72 atoms, 9 k-points) to 42 s (108 atoms, 6 k-points) on 16 vCPUs (AMD EPYC), summing to 98 s.", "r²SCAN single point with band energies, 3 runs (cell with vacuum): from 33 s (72 atoms, 9 k-points, bands at 13 k-points) to 66 s (108 atoms, 6 k-points, bands at 14 k-points) on 16 vCPUs (AMD EPYC), summing to 2.4 min.", "r²SCAN single point with band energies, 2 runs (18 atoms, 30 k-points, bands at 1 k-point): 8 s each on 4 vCPUs (AMD EPYC).", "HSE06 single point with band energies (18 atoms, 30 k-points, bands at 2 k-points): 12 s on 16 vCPUs (AMD EPYC).", "HSE06 single point, 3 runs (cell with vacuum): from 3.9 min (36 atoms, 4 k-points) to 41 min (72 atoms, 2 k-points) on 16 vCPUs, summing to 52 min.", "Together these used 20 vCPU-hours.", "These runs were for 3 cuts of its faces together."]}}